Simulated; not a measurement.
{"material": "Dy on In₂AsP(110)", "family": "semiconductors under one contact", "design": {"semiconductor": "In2AsP", "face": "(110)", "contact": "Dy"}, "name": "Dy on In₂AsP(110)", "semiconductor": "In2AsP", "semiconductor_face": "(110)", "contact": "Dy", "contact_structure": "hcp", "contact_space_group": "P6_3/mmc", "spin": "none, so any magnetic order is left out", "terminating_element": null, "segregated_element": null, "method": "Periodic cells of alternating semiconductor and contact, each with two interfaces and its own orientation of the contact, which takes the strain. The learned potential PET-MAD chose each cell's endings and arrangement. Our DFT code then relaxed all but the semiconductor's middle in r²SCAN (PAW, 480 eV). A barrier joins r²SCAN's Fermi level to the bulk's HSE06 band edges through the electrostatic potential in that middle, with spin–orbit coupling in the valence edge. It and the interface energy are means of the cell's two interfaces. The interface energy is against the bulk semiconductor and the strained contact, whose strain energy is the learned potential's, at the chemical potentials given, which are in the middle of any range that is left free, and against the pure element for any added atoms. That with no reservoir has each cell at the potentials that favour it least, of those that the two crystals allow with the difference between the two mixed elements held as given. A relaxation has settled once its forces are under 0.12 eV/Å and the next step promises under 0.03 eV, or once they are under 0.35 eV/Å and two steps have gained under 0.03 eV.", "check_against_measurements": {"summary": "The calculated electron barriers were compared with 84 published values, for cleanly laid metals and a few silicides on 16 semiconductors, and their difference between two semiconductors under one contact was 0.42 eV off (root mean square), or 0.38 eV without two partly finished cases. Diamond, SiC, GaN and ZnO were then set aside, as their barriers had been 0.6 to 1.2 eV off in separate checks of changing the contact, and on the other eleven it was 0.30 eV off, against 0.58 eV for predicting none, with barriers that were 0.16 eV too low on average, and nearly 0.4 eV on ZnS, ZnTe and CdTe. The difference between two contacts on one III–V crystal was worse than predicting none, and so was that between two nitrides or other such compounds on Si or Ge. On Ge, counting a later comparison, six of the seven contacts that were calculated under 0.35 eV measure 0.49 to 0.60. The ordered alloys, InAs, GaSb, AlSb, AlP, BP, BAs, BeTe, CdSe, the polar faces of CdS, compound contacts on any of these but Si and Ge, hole barriers, interface energies and the effect of changing the face are unchecked.", "properties": {"electron barrier": {"bar": "missed, with an error in a change of 0.42 eV, against a bar of 0.40 and 1.50 for predicting no change, once two partly finished cases are counted", "least_change_taken_as_resolved": "0.45 eV"}}, "failed": {"a barrier's change between two contacts on one III–V crystal": "an error in a change of 0.22 eV, against a bar of 0.40 and 0.17 for predicting no change", "a barrier's change between two nitrides or other such compounds on Si or Ge": "an error in a change of 0.36 eV, against a bar of 0.40 and 0.26 for predicting no change"}}, "known_limit": "Where our DFT code holds a lanthanide's 4f shell in the core, it uses pslibrary's PAW files with an added f projector. That projector was set by agreement with VASP, so a repeat in VASP isn't wholly independent.", "notes": ["arsenic's chemical potential is against its layers as r²SCAN relaxed them, which lie much further apart than in grey arsenic", "the 4f electrons of Dy are held in the core, as for a trivalent atom", "every interface is clean and at 0 K; the search lets the outer 3 to 4 Å of each crystal mix, which for a reactive metal can take up most or all of the contact, as that may be only 11 Å thick", "the search is short and can miss the lowest arrangement, and the barriers have no image lowering or band bending", "the k-mesh is shifted to leave out the zone's centre, so states at a band's very edge aren't sampled; a negative barrier means that the Fermi level lies in the band, and its size is rough", "VASP supplied the band edges' small steps from the k-mesh to the true extrema, and the spin–orbit shift", "the learned potential was given Y in place of Dy", "the two mixed elements' chemical potentials differ as the energies of formation of InAs and InP do, or as nearly as the contact allows", "In₂AsP is an ordered crystal, which stands for the alloy with equal parts"], "caution": "Some of these results are doubtful; see the notes after them.", "electron_barrier_eV": -0.19, "hole_barrier_eV": 0.94, "hse06_band_gap_eV": 0.75, "interface_energy_J_per_m2": -3.84, "interface_energy_with_no_reservoir_J_per_m2": -3.66, "values_are": "means over the cells", "cells_without_a_result": 0, "barrier_standard_error_eV": 0.14, "barrier_standard_error_is": "from the difference between a cell's two interfaces", "chemical_potentials_against_the_elements_eV": {"In": -0.37, "As": -0.39, "P": -0.37, "Dy": 0.0}, "cells": [{"contact_face": "(0001)", "contact_strains_percent": [-4.6, -6.4], "area_angstrom2": 102.0, "formula": "As26Dy59In49P28", "electron_barrier_eV": -0.16, "hole_barrier_eV": 0.91, "interface_energy_J_per_m2": -3.97, "rough_electron_barriers_at_the_semiconductors_upper_and_lower_faces_from_the_field_in_its_middle_eV": [0.08, -0.41], "depth_of_the_deepest_atom_whose_bonding_differs_from_the_bulks_angstrom": 4.2, "k_mesh": [4, 2, 1], "largest_force_eV_per_angstrom": 0.101, "relaxation_settled": true, "thickest_mixed_layer_angstrom": 9.6, "contact_atoms": 59, "contact_atoms_over_3.6_angstrom_from_the_semiconductors": 11, "structure_from_the_learned_potential": {"lattice_angstrom": [[0.0, 6.001, 0.0], [-16.992, 0.0, 0.0], [-5.497, -1.856, 44.056]], "species": ["In", "As", "Dy", "Dy", "Dy", "Dy", "Dy", "Dy", "P", "As", "Dy", "P", "P", "Dy", "Dy", "Dy", "P", "In", "Dy", "Dy", "Dy", "As", "Dy", "As", "As", "Dy", "Dy", "Dy", "Dy", "In", "In", "In", "In", "As", "In", "P", "In", "In", "P", "P", "In", "P", "In", "As", "As", "As", "As", "In", "In", "In", "In", "In", "P", "In", "P", "In", "P", "In", "P", "As", "As", "As", "As", "In", "In", "In", "In", "In", "P", "In", "P", "In", "P", "In", "P", "As", "As", "As", "As", "In", "In", "In", "In", "In", "P", "In", "P", "In", "P", "In", "P", "As", "In", "In", "In", "In", "As", "As", "As", "In", "In", "P", "P", "P", "In", "Dy", "In", "In", "As", "Dy", "As", "P", "Dy", "As", "Dy", "Dy", "As", "In", "P", "Dy", "Dy", "Dy", "Dy", "P", "Dy", "Dy", "Dy", "In", "P", "In", "P", "In", "Dy", "Dy", "Dy", "Dy", "Dy", "Dy", "Dy", "Dy", "Dy", "In", "Dy", "Dy", "Dy", "Dy", "Dy", "Dy", "Dy", "Dy", "Dy", "Dy", "Dy", "Dy", "Dy", "Dy", "Dy", "Dy", "Dy", "Dy", "Dy", "Dy"], "cartesian_positions_angstrom": [[-1.885, 4.44, -17.729], [-12.195, 0.741, -16.352], [-15.757, 3.154, -17.18], [-6.185, 1.564, -16.251], [-12.162, 3.726, -16.178], [-8.339, 4.198, -15.801], [-2.295, 1.442, -16.945], [-4.423, 4.422, -15.706], [-0.035, 1.63, -15.358], [-14.582, 3.795, -14.596], [-0.664, 5.045, -14.811], [-10.484, 3.6, -14.015], [-6.49, 3.277, -13.953], [-14.45, 0.723, -14.412], [-10.53, 0.619, -13.979], [-6.54, 0.188, -13.402], [-2.787, 4.05, -13.456], [-3.394, 0.886, -13.935], [-12.75, 3.591, -12.37], [-8.558, 3.32, -12.028], [-0.608, 2.435, -12.644], [-12.751, 0.593, -12.14], [-4.67, 2.955, -11.874], [-8.699, 0.351, -11.732], [-16.609, 5.776, -12.192], [-6.417, 0.259, -9.964], [-2.332, 5.688, -11.211], [-14.891, 0.896, -10.192], [-10.875, 0.481, -10.022], [-16.449, 4.029, -9.992], [-6.852, 3.312, -9.26], [-2.103, 2.571, -9.762], [-10.444, 3.513, -9.309], [-4.218, 4.453, -9.454], [-13.553, 3.701, -9.274], [-6.473, 1.425, -7.449], [-8.629, 5.608, -7.652], [-16.929, 5.864, -7.613], [-10.618, 1.53, -7.49], [-14.814, 1.706, -7.549], [-12.861, 5.978, -7.454], [-1.995, 1.488, -7.429], [-4.15, 0.134, -7.338], [-12.744, 4.501, -5.309], [-8.496, 4.501, -5.309], [-4.248, 4.501, -5.309], [-16.992, 4.501, -5.309], [-14.868, 2.953, -5.309], [-10.62, 2.953, -5.309], [-6.372, 2.953, -5.309], [-2.124, 2.953, -5.309], [-12.744, 0.047, -3.186], [-14.868, 1.5, -3.186], [-8.496, 0.047, -3.186], [-10.62, 1.5, -3.186], [-4.248, 0.047, -3.186], [-6.372, 1.5, -3.186], [-16.992, 0.047, -3.186], [-2.124, 1.5, -3.186], [-12.744, 4.501, -1.062], [-8.496, 4.501, -1.062], [-4.248, 4.501, -1.062], [-16.992, 4.501, -1.062], [-14.868, 2.953, -1.062], [-10.62, 2.953, -1.062], [-6.372, 2.953, -1.062], [-2.124, 2.953, -1.062], [-12.744, 0.047, 1.062], [-14.868, 1.5, 1.062], [-8.496, 0.047, 1.062], [-10.62, 1.5, 1.062], [-4.248, 0.047, 1.062], [-6.372, 1.5, 1.062], [-16.992, 0.047, 1.062], [-2.124, 1.5, 1.062], [-12.744, 4.501, 3.186], [-8.496, 4.501, 3.186], [-4.248, 4.501, 3.186], [-16.992, 4.501, 3.186], [-14.868, 2.953, 3.186], [-10.62, 2.953, 3.186], [-6.372, 2.953, 3.186], [-2.124, 2.953, 3.186], [-12.744, 0.047, 5.309], [-14.868, 1.5, 5.309], [-8.496, 0.047, 5.309], [-10.62, 1.5, 5.309], [-4.248, 0.047, 5.309], [-6.372, 1.5, 5.309], [-16.992, 0.047, 5.309], [-2.124, 1.5, 5.309], [-0.032, 4.546, 7.403], [-2.187, 2.967, 7.388], [-10.595, 3.016, 7.253], [-14.853, 3.039, 7.427], [-6.44, 2.878, 7.481], [-4.293, 4.492, 7.501], [-8.477, 4.614, 7.554], [-12.728, 4.667, 7.661], [-7.673, 0.658, 9.179], [-0.128, 0.042, 9.596], [-2.187, 1.666, 9.648], [-10.304, 1.673, 9.46], [-15.201, 1.864, 9.77], [-4.53, 6.022, 9.73], [-10.827, 4.414, 10.05], [-12.82, 0.768, 9.849], [-0.463, 3.379, 10.632], [-8.613, 5.065, 11.583], [-8.96, 1.993, 12.06], [-11.778, 3.17, 12.558], [-6.083, 2.161, 12.229], [-3.287, 2.114, 12.479], [-3.136, 5.104, 12.501], [-14.691, 2.481, 12.606], [-5.979, 5.08, 12.396], [-14.688, 5.524, 13.199], [-12.144, 5.937, 12.564], [-0.447, 2.307, 13.042], [-0.416, 5.36, 13.235], [-9.669, 4.906, 14.287], [-11.863, 1.901, 15.144], [-6.462, 2.062, 14.889], [-9.183, 2.026, 14.993], [-3.394, 5.152, 15.344], [-0.526, 2.201, 15.707], [-14.657, 5.064, 15.998], [-6.595, 5.059, 15.589], [-0.6, 5.305, 16.181], [-3.583, 2.15, 15.937], [-11.698, 5.137, 16.337], [-14.498, 2.126, 16.771], [-9.575, 0.568, 17.477], [-8.369, 3.61, 17.558], [-11.776, 3.388, 18.52], [-1.033, 3.801, 18.642], [-16.231, 0.698, 18.85], [-4.779, 3.756, 18.296], [-12.8, 0.396, 18.875], [-6.146, 0.737, 18.141], [-2.694, 0.743, 18.463], [-14.822, 3.81, 19.31], [-8.375, 1.999, 20.536], [-6.61, 4.78, 21.094], [-11.339, 1.988, 22.114], [-10.002, 5.112, 20.765], [-14.726, 1.879, 21.769], [-13.178, 4.874, 22.141], [-1.267, 1.718, 21.33], [-16.65, 4.727, 22.235], [-4.857, 1.8, 21.016], [-3.115, 4.704, 21.543], [-8.803, 4.03, 23.765], [-6.926, 1.093, 23.62], [-11.92, 3.801, 25.231], [-10.075, 0.968, 25.082], [-15.426, 4.398, 25.828], [-13.551, 1.108, 24.904], [-1.911, 4.388, 25.169], [-16.95, 1.46, 24.413], [-5.323, 4.189, 24.481], [-3.348, 1.343, 23.786]]}, "structure_relaxed_in_r2scan": {"lattice_angstrom": [[0.0, 6.001, 0.0], [-16.992, 0.0, 0.0], [-5.303, -2.051, 43.652]], "species": ["In", "As", "Dy", "Dy", "Dy", "Dy", "Dy", "Dy", "P", "As", "Dy", "P", "P", "Dy", "Dy", "Dy", "P", "In", "Dy", "Dy", "Dy", "As", "Dy", "As", "As", "Dy", "Dy", "Dy", "Dy", "In", "In", "In", "In", "As", "In", "P", "In", "In", "P", "P", "In", "P", "In", "As", "As", "As", "As", "In", "In", "In", "In", "In", "P", "In", "P", "In", "P", "In", "P", "As", "As", "As", "As", "In", "In", "In", "In", "In", "P", "In", "P", "In", "P", "In", "P", "As", "As", "As", "As", "In", "In", "In", "In", "In", "P", "In", "P", "In", "P", "In", "P", "As", "In", "In", "In", "In", "As", "As", "As", "In", "In", "P", "P", "P", "In", "Dy", "In", "In", "As", "Dy", "As", "P", "Dy", "As", "Dy", "Dy", "As", "In", "P", "Dy", "Dy", "Dy", "Dy", "P", "Dy", "Dy", "Dy", "In", "P", "In", "P", "In", "Dy", "Dy", "Dy", "Dy", "Dy", "Dy", "Dy", "Dy", "Dy", "In", "Dy", "Dy", "Dy", "Dy", "Dy", "Dy", "Dy", "Dy", "Dy", "Dy", "Dy", "Dy", "Dy", "Dy", "Dy", "Dy", "Dy", "Dy", "Dy", "Dy"], "cartesian_positions_angstrom": [[-1.926, 4.492, -17.586], [-12.25, 0.779, -16.405], [-15.763, 3.173, -17.048], [-6.068, 1.541, -16.104], [-12.206, 3.783, -16.068], [-8.282, 4.332, -15.709], [-2.244, 1.512, -16.955], [-4.432, 4.458, -15.598], [-0.011, 1.61, -15.296], [-14.592, 3.816, -14.419], [-0.721, 5.074, -14.707], [-10.466, 3.65, -13.987], [-6.501, 3.287, -13.88], [-14.437, 0.742, -14.411], [-10.517, 0.666, -14.027], [-6.433, 0.181, -13.299], [-2.771, 3.819, -13.453], [-3.325, 1.041, -13.998], [-12.657, 3.634, -12.315], [-8.55, 3.317, -12.029], [-0.533, 2.405, -12.579], [-12.7, 0.661, -12.173], [-4.735, 2.875, -11.807], [-8.716, 0.32, -11.787], [-16.675, 5.77, -12.007], [-6.462, 0.082, -9.95], [-2.495, 5.654, -11.332], [-14.766, 0.86, -10.157], [-10.844, 0.63, -10.006], [-16.393, 3.936, -9.892], [-6.918, 3.127, -9.335], [-2.124, 2.554, -9.739], [-10.12, 3.618, -9.262], [-4.234, 4.369, -9.401], [-13.389, 3.674, -9.203], [-6.448, 1.376, -7.445], [-8.677, 5.75, -7.603], [-16.895, 5.847, -7.627], [-10.65, 1.576, -7.446], [-14.844, 1.712, -7.537], [-12.857, 6.031, -7.461], [-1.974, 1.457, -7.419], [-4.124, 0.109, -7.369], [-12.744, 4.501, -5.309], [-8.496, 4.501, -5.309], [-4.248, 4.501, -5.309], [-16.992, 4.501, -5.309], [-14.868, 2.953, -5.309], [-10.62, 2.953, -5.309], [-6.372, 2.953, -5.309], [-2.124, 2.953, -5.309], [-12.744, 0.047, -3.186], [-14.868, 1.5, -3.186], [-8.496, 0.047, -3.186], [-10.62, 1.5, -3.186], [-4.248, 0.047, -3.186], [-6.372, 1.5, -3.186], [-16.992, 0.047, -3.186], [-2.124, 1.5, -3.186], [-12.744, 4.501, -1.062], [-8.496, 4.501, -1.062], [-4.248, 4.501, -1.062], [-16.992, 4.501, -1.062], [-14.868, 2.953, -1.062], [-10.62, 2.953, -1.062], [-6.372, 2.953, -1.062], [-2.124, 2.953, -1.062], [-12.744, 0.047, 1.062], [-14.868, 1.5, 1.062], [-8.496, 0.047, 1.062], [-10.62, 1.5, 1.062], [-4.248, 0.047, 1.062], [-6.372, 1.5, 1.062], [-16.992, 0.047, 1.062], [-2.124, 1.5, 1.062], [-12.744, 4.501, 3.186], [-8.496, 4.501, 3.186], [-4.248, 4.501, 3.186], [-16.992, 4.501, 3.186], [-14.868, 2.953, 3.186], [-10.62, 2.953, 3.186], [-6.372, 2.953, 3.186], [-2.124, 2.953, 3.186], [-12.744, 0.047, 5.309], [-14.868, 1.5, 5.309], [-8.496, 0.047, 5.309], [-10.62, 1.5, 5.309], [-4.248, 0.047, 5.309], [-6.372, 1.5, 5.309], [-16.992, 0.047, 5.309], [-2.124, 1.5, 5.309], [0.048, 4.509, 7.382], [-2.132, 2.972, 7.39], [-10.496, 3.071, 7.186], [-14.742, 3.02, 7.46], [-6.436, 2.931, 7.504], [-4.245, 4.51, 7.478], [-8.419, 4.737, 7.568], [-12.64, 4.658, 7.625], [-7.02, 1.174, 9.665], [-0.063, 0.033, 9.567], [-2.124, 1.646, 9.619], [-10.187, 1.879, 9.47], [-15.187, 1.856, 9.811], [-4.318, 6.016, 9.675], [-10.428, 5.021, 9.599], [-12.598, 1.301, 10.365], [-0.32, 3.35, 10.566], [-8.991, 5.013, 11.949], [-9.171, 2.025, 12.106], [-12.034, 2.929, 12.609], [-6.261, 2.22, 12.183], [-3.399, 2.16, 12.376], [-3.337, 5.144, 12.361], [-14.834, 2.325, 12.754], [-6.216, 5.155, 12.261], [-14.85, 5.411, 13.085], [-12.158, 5.675, 12.686], [-0.62, 2.311, 13.006], [-0.574, 5.3, 13.119], [-9.773, 4.814, 14.58], [-11.948, 1.795, 15.184], [-6.569, 2.111, 14.864], [-9.277, 2.004, 15.131], [-3.552, 5.229, 15.236], [-0.636, 2.139, 15.663], [-14.782, 5.094, 15.924], [-6.693, 5.112, 15.56], [-0.728, 5.27, 15.974], [-3.669, 2.206, 15.763], [-11.919, 5.284, 16.397], [-14.631, 2.139, 16.684], [-9.644, 0.544, 17.561], [-8.241, 3.596, 17.681], [-11.744, 3.502, 18.451], [-1.1, 3.904, 18.461], [-16.276, 0.869, 18.929], [-4.756, 3.775, 18.159], [-12.933, 0.52, 18.867], [-6.181, 0.75, 18.164], [-2.77, 0.878, 18.41], [-14.837, 3.878, 19.161], [-8.47, 2.041, 20.549], [-6.667, 4.799, 20.846], [-11.521, 1.959, 21.897], [-10.053, 5.204, 20.87], [-14.839, 1.967, 21.923], [-13.287, 4.884, 21.962], [-1.359, 1.972, 21.396], [-16.674, 4.856, 21.772], [-4.886, 1.985, 20.964], [-3.143, 4.886, 21.177], [-8.795, 3.812, 23.688], [-6.96, 0.863, 23.358], [-11.967, 3.617, 24.969], [-10.096, 0.766, 24.736], [-15.438, 3.829, 25.136], [-13.504, 0.749, 24.826], [-1.853, 3.922, 24.724], [-17.017, 0.92, 24.382], [-5.246, 3.944, 24.145], [-3.436, 0.973, 23.581]]}}, {"contact_face": "(10-10)", "contact_strains_percent": [1.2, -7.0], "area_angstrom2": 76.5, "formula": "As21Dy32In34P18", "electron_barrier_eV": -0.21, "hole_barrier_eV": 0.96, "interface_energy_J_per_m2": -3.7, "rough_electron_barriers_at_the_semiconductors_upper_and_lower_faces_from_the_field_in_its_middle_eV": [-0.1, -0.32], "depth_of_the_deepest_atom_whose_bonding_differs_from_the_bulks_angstrom": 4.3, "k_mesh": [4, 4, 1], "largest_force_eV_per_angstrom": 0.093, "relaxation_settled": true, "thickest_mixed_layer_angstrom": 7.2, "contact_atoms": 32, "contact_atoms_over_3.6_angstrom_from_the_semiconductors": 0, "structure_from_the_learned_potential": {"lattice_angstrom": [[4.248, 6.001, 0.0], [-8.496, 6.001, 0.0], [1.994, 2.499, 37.591]], "species": ["Dy", "Dy", "Dy", "P", "Dy", "P", "Dy", "Dy", "In", "As", "P", "Dy", "Dy", "As", "Dy", "As", "Dy", "Dy", "In", "As", "In", "Dy", "In", "P", "In", "In", "P", "In", "P", "As", "As", "As", "In", "In", "In", "In", "P", "In", "P", "In", "P", "As", "As", "As", "In", "In", "In", "In", "P", "In", "P", "In", "P", "As", "As", "As", "In", "In", "In", "In", "P", "In", "P", "In", "P", "In", "In", "In", "As", "As", "As", "In", "In", "Dy", "P", "Dy", "In", "Dy", "P", "In", "Dy", "As", "P", "Dy", "Dy", "In", "Dy", "As", "As", "Dy", "As", "In", "Dy", "Dy", "Dy", "As", "Dy", "Dy", "Dy", "Dy", "Dy", "Dy", "Dy", "Dy", "Dy"], "cartesian_positions_angstrom": [[-0.541, 4.576, -16.249], [-6.188, 6.966, -15.452], [0.82, 8.004, -15.342], [-1.594, 9.813, -15.526], [-4.272, 10.271, -14.872], [1.736, 5.444, -14.864], [-2.425, 7.246, -14.204], [1.016, 3.367, -13.117], [-1.997, 4.204, -13.548], [-4.874, 8.044, -13.04], [-7.597, 6.17, -12.922], [-5.069, 4.702, -12.881], [2.461, 6.928, -12.596], [-0.313, 7.888, -12.412], [-4.349, 10.169, -11.27], [-0.916, 3.188, -10.965], [-1.855, 5.918, -10.819], [-6.55, 7.228, -10.397], [1.238, 4.915, -10.21], [-4.612, 5.096, -9.942], [-2.497, 8.764, -9.407], [0.793, 8.504, -9.766], [-5.31, 9.437, -8.563], [-1.99, 7.356, -7.345], [4.047, 6.018, -7.625], [0.184, 5.856, -7.556], [-2.178, 1.642, -7.462], [-4.228, 6.02, -7.418], [-6.408, 7.396, -7.398], [-4.248, 4.501, -5.309], [-4.248, 10.502, -5.309], [0.0, 4.501, -5.309], [-2.124, 8.954, -5.309], [-6.372, 8.954, -5.309], [-2.124, 2.953, -5.309], [-4.248, 6.048, -3.186], [-2.124, 7.501, -3.186], [0.0, 0.047, -3.186], [-6.372, 7.501, -3.186], [0.0, 6.048, -3.186], [-2.124, 1.5, -3.186], [-4.248, 4.501, -1.062], [-4.248, 10.502, -1.062], [0.0, 4.501, -1.062], [-2.124, 8.954, -1.062], [-6.372, 8.954, -1.062], [-2.124, 2.953, -1.062], [-4.248, 6.048, 1.062], [-2.124, 7.501, 1.062], [0.0, 0.047, 1.062], [-6.372, 7.501, 1.062], [0.0, 6.048, 1.062], [-2.124, 1.5, 1.062], [-4.248, 4.501, 3.186], [-4.248, 10.502, 3.186], [0.0, 4.501, 3.186], [-2.124, 8.954, 3.186], [-6.372, 8.954, 3.186], [-2.124, 2.953, 3.186], [-4.248, 6.048, 5.309], [-2.124, 7.501, 5.309], [0.0, 0.047, 5.309], [-6.372, 7.501, 5.309], [0.0, 6.048, 5.309], [-2.124, 1.5, 5.309], [-6.259, 8.948, 7.521], [-2.152, 2.91, 7.35], [-1.89, 8.619, 7.58], [-4.226, 4.678, 7.598], [-4.298, 10.786, 7.711], [0.021, 4.495, 7.51], [-0.939, 1.03, 9.339], [0.305, 6.933, 8.671], [-6.381, 5.192, 9.577], [-6.018, 7.907, 9.989], [2.922, 4.335, 11.267], [-3.215, 8.102, 10.143], [-2.052, 5.103, 9.75], [-4.219, 4.127, 11.143], [0.923, 7.212, 11.371], [0.333, 1.869, 12.168], [-3.1, 11.28, 12.611], [-0.072, 4.565, 11.763], [-1.823, 8.815, 12.881], [-4.74, 6.534, 12.363], [-5.696, 8.973, 14.068], [0.552, 6.088, 14.14], [-2.57, 6.363, 14.368], [-9.624, 7.83, 14.724], [-2.438, 3.816, 13.234], [-0.074, 8.923, 15.142], [-4.563, 8.758, 16.783], [-4.584, 5.458, 16.295], [-4.271, 11.404, 15.296], [-1.77, 7.597, 16.838], [0.852, 5.42, 16.788], [-7.588, 8.621, 16.528], [1.722, 7.989, 17.321], [-2.942, 10.578, 18.852], [-0.94, 4.881, 18.83], [-4.856, 7.34, 19.414], [-1.755, 7.602, 20.707], [-6.156, 10.546, 19.161], [-3.968, 4.219, 19.958], [-8.375, 7.834, 19.934]]}, "structure_relaxed_in_r2scan": {"lattice_angstrom": [[4.248, 6.001, 0.0], [-8.496, 6.001, 0.0], [1.942, 2.276, 37.41]], "species": ["Dy", "Dy", "Dy", "P", "Dy", "P", "Dy", "Dy", "In", "As", "P", "Dy", "Dy", "As", "Dy", "As", "Dy", "Dy", "In", "As", "In", "Dy", "In", "P", "In", "In", "P", "In", "P", "As", "As", "As", "In", "In", "In", "In", "P", "In", "P", "In", "P", "As", "As", "As", "In", "In", "In", "In", "P", "In", "P", "In", "P", "As", "As", "As", "In", "In", "In", "In", "P", "In", "P", "In", "P", "In", "In", "In", "As", "As", "As", "In", "In", "Dy", "P", "Dy", "In", "Dy", "P", "In", "Dy", "As", "P", "Dy", "Dy", "In", "Dy", "As", "As", "Dy", "As", "In", "Dy", "Dy", "Dy", "As", "Dy", "Dy", "Dy", "Dy", "Dy", "Dy", "Dy", "Dy", "Dy"], "cartesian_positions_angstrom": [[-0.551, 4.643, -16.207], [-6.407, 6.96, -15.426], [0.818, 8.097, -15.295], [-1.636, 9.846, -15.417], [-4.388, 10.123, -14.941], [1.708, 5.511, -14.831], [-2.393, 7.397, -14.014], [0.951, 3.398, -13.129], [-2.073, 4.371, -13.549], [-5.011, 7.948, -13.019], [-7.636, 6.078, -12.912], [-5.147, 4.774, -12.839], [2.528, 6.919, -12.609], [-0.13, 8.038, -12.427], [-4.351, 10.069, -11.363], [-0.782, 3.146, -10.897], [-1.645, 5.975, -10.788], [-6.572, 7.139, -10.351], [1.29, 4.993, -10.207], [-4.432, 5.132, -9.942], [-2.388, 8.884, -9.472], [0.927, 8.552, -9.755], [-5.263, 9.441, -8.651], [-2.009, 7.424, -7.376], [4.063, 6.004, -7.605], [0.151, 5.898, -7.566], [-2.16, 1.629, -7.433], [-4.224, 6.06, -7.421], [-6.419, 7.432, -7.428], [-4.248, 4.501, -5.309], [-4.248, 10.502, -5.309], [0.0, 4.501, -5.309], [-2.124, 8.954, -5.309], [-6.372, 8.954, -5.309], [-2.124, 2.953, -5.309], [-4.248, 6.048, -3.186], [-2.124, 7.501, -3.186], [0.0, 0.047, -3.186], [-6.372, 7.501, -3.186], [0.0, 6.048, -3.186], [-2.124, 1.5, -3.186], [-4.248, 4.501, -1.062], [-4.248, 10.502, -1.062], [0.0, 4.501, -1.062], [-2.124, 8.954, -1.062], [-6.372, 8.954, -1.062], [-2.124, 2.953, -1.062], [-4.248, 6.048, 1.062], [-2.124, 7.501, 1.062], [0.0, 0.047, 1.062], [-6.372, 7.501, 1.062], [0.0, 6.048, 1.062], [-2.124, 1.5, 1.062], [-4.248, 4.501, 3.186], [-4.248, 10.502, 3.186], [0.0, 4.501, 3.186], [-2.124, 8.954, 3.186], [-6.372, 8.954, 3.186], [-2.124, 2.953, 3.186], [-4.248, 6.048, 5.309], [-2.124, 7.501, 5.309], [0.0, 0.047, 5.309], [-6.372, 7.501, 5.309], [0.0, 6.048, 5.309], [-2.124, 1.5, 5.309], [-6.254, 8.971, 7.524], [-2.163, 2.923, 7.365], [-1.813, 8.543, 7.622], [-4.193, 4.699, 7.611], [-4.353, 10.875, 7.768], [0.024, 4.475, 7.479], [-0.948, 1.039, 9.32], [0.33, 6.931, 8.621], [-6.3, 5.172, 9.569], [-6.022, 7.92, 9.985], [2.865, 4.352, 11.23], [-3.281, 8.118, 10.083], [-1.974, 5.158, 9.808], [-4.109, 4.138, 11.16], [0.864, 7.191, 11.338], [0.355, 1.827, 12.099], [-3.037, 11.218, 12.395], [-0.03, 4.51, 11.851], [-1.759, 8.729, 12.769], [-4.736, 6.529, 12.374], [-5.674, 8.992, 14.008], [0.592, 6.104, 14.116], [-2.575, 6.366, 14.348], [-9.615, 7.65, 14.695], [-2.39, 3.782, 13.283], [-0.097, 8.936, 15.091], [-4.555, 8.771, 16.709], [-4.558, 5.414, 16.32], [-3.935, 11.312, 15.034], [-1.754, 7.549, 16.817], [0.584, 5.466, 16.794], [-7.615, 8.675, 16.352], [1.711, 7.968, 17.242], [-3.002, 10.475, 18.874], [-1.136, 4.872, 18.804], [-4.784, 7.221, 19.297], [-1.84, 7.537, 20.863], [-6.241, 10.512, 19.067], [-4.114, 4.09, 19.948], [-8.339, 7.827, 19.817]]}}], "notes_on_the_results": {"notes": ["in cells 1 and 2 the two interfaces together are rich in the semiconductor's anions, as the search could choose among a face's endings and add atoms; a real contact with fewer to draw on could have another barrier", "in cell 2 none of the contact's atoms is clear of the semiconductor's, so the Fermi level is the reacted layer's, which needn't be a metal", "at electron barriers under 0.10 eV the Fermi level is inside r²SCAN's own conduction band, whose electrons may hold the barrier up", "in all of its cells the two crystals have mixed, so the interface isn't abrupt: the barrier there is that of the mixed layer found, and not of the contact's own crystal and face, and the interface energy includes the heat of that reaction, as far as this thin cell and short search let it go", "the search could add or remove atoms at the chemical potentials given, as if from a reservoir, and the interface energy includes what that gained; had the two crystals been their only source, with pure elements left over or the alloy's proportions shifted, the same cells would give −3.66 J/m², or less if those elements reacted in turn", "in cells 1 and 2 the thin contact has sheared, changed its structure or lost its order, as most atoms in its middle have left its crystal's sites, and the interface energy includes what that gained"]}, "run_times": ["structure search with the learned potential PET-MAD, 3 runs (105 to 162 atoms): 670 to 935 s each on 16 vCPUs (AMD EPYC).", "r²SCAN relaxation in our DFT code, 2 runs (105 to 162 atoms): 157 to 919 s each on 16 vCPUs (AMD EPYC).", "r²SCAN single point in our DFT code (162 atoms): 464 s on 60 vCPUs (AMD EPYC).", "r²SCAN single point in our DFT code (105 atoms): 186 s on 16 vCPUs (AMD EPYC)."]}